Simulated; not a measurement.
{"series": "F, at the vacancy that O71 leaves in a stack of amorphous HfO₂ on amorphous SiO₂, and in stacks of the same bonding, by the share of Zr among Hf and Zr", "what_changes": "the share of Zr among Hf and Zr", "about": "These values are gathered from the members' own records, and the series may have further members that aren't given here. A pair of members is compared in the methods that have both. The methods disagree on it if two put it in opposite orders, each by more than any stated margin, and it's otherwise too close to tell if one is within that margin. Signs are counted likewise. A percentage is null where the mean size is within the margin. Agreement between methods doesn't show that they're right.", "quantities": [{"quantity": "the binding energy against the free atoms or radicals, in eV, with the Fermi level at mid-gap in the material that each member names", "methods_and_checks": [{"for": ["0%: a vacancy of O, with amorphous HfO₂"], "about": "Plane-wave PAW DFT, with waves that fade out about a cutoff of 510 eV and end at 561, the one k-point (¼, ¼, ¼) and 0.01 eV of Gaussian smearing. The meta-GGA r²SCAN and the screened hybrid HSE06 each relaxed all the atoms, at a fixed lattice. The learned potential PET-MAD proposed the forms. Each defect is in its lowest held charge, and a group such as OH is whole unless a note says otherwise. A layer's band edges are calculated apart, in the same functional on a k-mesh, and lined up by the potential at its inner atoms. They are the bulk material's, and lack a thin layer's confinement, though a monolayer's are those of the lone sheet. A crystal's have r²SCAN's shift from spin–orbit coupling, which nothing else has, and a glass's lie in the tails of its bands. Against 10 measured activation energies of H₂'s reaction with dangling bonds and of the H's loss, with zero-point terms, HSE06 was 0.35 eV off on average (16% of their size). That missed our marks, but beat predicting no change between like cases. The others' mean misses were: HISS 0.36 eV (17%), r²SCAN 0.39 eV (18%). At the Si and Ge of a channel, its barriers counted from H₂ in the gas were on average 0.33 eV too low (21%), and its energies to free an H atom 0.48 eV too high (18%). Some of the measured barriers count from H₂ dissolved in the oxide, which could move that first error by 0.1 eV (6%) either way. Those are all in Si, SiGe, SiC or SiO₂, and no other material's, passivant's or step's energy was checked. r²SCAN's anharmonic X–H stretches were on average 2.6% from 12 measured ones, some of them on free surfaces. That failed our check, as it did no better between like cases than predicting no change. Against 10 measured levels of dangling bonds at Si and SiC under SiO₂, HSE06 was 0.58 eV off on average (28% of the gap). That failed our check, as it did no better between like cases than predicting no change. On Si its +1/0 levels were on average 0.31 eV too low (28%), and its 0/−1 levels 0.13 eV too high (12%). On SiC those of a C adatom over a second-layer C, which may not be the measured centre, were 2.01 eV too high (62%). Against 46 measured levels of main-group defects in bulk crystals, placed in the middle of such stacks' channels, HSE06 gave a value for 43, and was 0.13 eV off on average (7% of the gap). That missed our marks, but beat predicting no change between like cases. Against 24 measured levels of transition metals placed likewise, HSE06 was 0.18 eV off on average (13% of the gap). That passed our check. Against 9 measured levels in insulators, which are less surely assigned, HSE06 gave a value for 7, and was 0.54 eV off on average (8% of the insulator's calculated gap), mostly too low. That missed our marks, but beat predicting no change between like cases. Against 36 measured valence offsets at insulators, HSE06 was 0.73 eV off on average (36% of their size), mostly too low. That missed our marks, but beat predicting no change between like cases. HSE06's isotropic hyperfine couplings were a median of 22% from 9 measured ones. That missed our marks, but beat predicting no change between like cases. For amorphous HfO₂ on amorphous SiO₂, the HSE06 barrier for holes from amorphous HfO₂ into amorphous SiO₂, as a mean over its interfaces, is 0.37 eV (36%) under the median of 2 laboratories' measurements."}, {"for": ["50%: a vacancy of O, with amorphous Hf₀.₅Zr₀.₅O₂", "100%: a vacancy of O, with amorphous ZrO₂"], "about": "Plane-wave PAW DFT, with waves that fade out about a cutoff of 510 eV and end at 561, the one k-point (¼, ¼, ¼) and 0.01 eV of Gaussian smearing. The meta-GGA r²SCAN and the screened hybrid HSE06 each relaxed all the atoms, at a fixed lattice. The learned potential PET-MAD proposed the forms. Each defect is in its lowest held charge, and a group such as OH is whole unless a note says otherwise. A layer's band edges are calculated apart, in the same functional on a k-mesh, and lined up by the potential at its inner atoms. They are the bulk material's, and lack a thin layer's confinement, though a monolayer's are those of the lone sheet. A crystal's have r²SCAN's shift from spin–orbit coupling, which nothing else has, and a glass's lie in the tails of its bands. Against 10 measured activation energies of H₂'s reaction with dangling bonds and of the H's loss, with zero-point terms, HSE06 was 0.35 eV off on average (16% of their size). That missed our marks, but beat predicting no change between like cases. The others' mean misses were: HISS 0.36 eV (17%), r²SCAN 0.39 eV (18%). At the Si and Ge of a channel, its barriers counted from H₂ in the gas were on average 0.33 eV too low (21%), and its energies to free an H atom 0.48 eV too high (18%). Some of the measured barriers count from H₂ dissolved in the oxide, which could move that first error by 0.1 eV (6%) either way. Those are all in Si, SiGe, SiC or SiO₂, and no other material's, passivant's or step's energy was checked. r²SCAN's anharmonic X–H stretches were on average 2.6% from 12 measured ones, some of them on free surfaces. That failed our check, as it did no better between like cases than predicting no change. Against 10 measured levels of dangling bonds at Si and SiC under SiO₂, HSE06 was 0.58 eV off on average (28% of the gap). That failed our check, as it did no better between like cases than predicting no change. On Si its +1/0 levels were on average 0.31 eV too low (28%), and its 0/−1 levels 0.13 eV too high (12%). On SiC those of a C adatom over a second-layer C, which may not be the measured centre, were 2.01 eV too high (62%). Against 46 measured levels of main-group defects in bulk crystals, placed in the middle of such stacks' channels, HSE06 gave a value for 43, and was 0.13 eV off on average (7% of the gap). That missed our marks, but beat predicting no change between like cases. Against 24 measured levels of transition metals placed likewise, HSE06 was 0.18 eV off on average (13% of the gap). That passed our check. Against 9 measured levels in insulators, which are less surely assigned, HSE06 gave a value for 7, and was 0.54 eV off on average (8% of the insulator's calculated gap), mostly too low. That missed our marks, but beat predicting no change between like cases. Against 36 measured valence offsets at insulators, HSE06 was 0.73 eV off on average (36% of their size), mostly too low. That missed our marks, but beat predicting no change between like cases. HSE06's isotropic hyperfine couplings were a median of 22% from 9 measured ones. That missed our marks, but beat predicting no change between like cases."}], "members": [{"member": "0%: a vacancy of O, with amorphous HfO₂", "note": "At mid-gap HSE06 has the charge +2 when bare, and +1 with the passivant. ", "HSE06": 5.66, "HISS": 5.74, "r²SCAN": 6.21}, {"member": "50%: a vacancy of O, with amorphous Hf₀.₅Zr₀.₅O₂", "note": "At mid-gap HSE06 has the charge +2 when bare, and +1 with the passivant. With the passivant: In HSE06 these atoms have left their sites in the clean stack, by up to 1.5 Å: in charge −1, F226. The energies and levels of such a charge include that rearrangement.", "HSE06": 5.45, "HISS": 5.55, "r²SCAN": 5.99}, {"member": "100%: a vacancy of O, with amorphous ZrO₂", "note": "At mid-gap HSE06 has the charge +2 when bare, and +1 with the passivant. ", "HSE06": 5.3, "HISS": 5.41, "r²SCAN": 5.81}], "agreement": {"margin": 0.05, "all methods": {"on_each_member's_sign": {"agree": 3, "disagree": 0}, "on_each_pair's_order": {"agree": 3, "disagree": 0}}, "HISS against HSE06": {"on_each_member's_sign": {"agree": 3, "disagree": 0}, "on_each_pair's_order": {"agree": 3, "disagree": 0}, "mean_difference": 0.0967, "mean_absolute_difference_as_percent_of_the_mean_size": 1.8, "mean_absolute_difference_in_changes_between_members_as_percent_of_their_mean_size": 8.3}, "r²SCAN against HSE06": {"on_each_member's_sign": {"agree": 3, "disagree": 0}, "on_each_pair's_order": {"agree": 3, "disagree": 0}, "mean_difference": 0.533, "mean_absolute_difference_as_percent_of_the_mean_size": 9.8, "mean_absolute_difference_in_changes_between_members_as_percent_of_their_mean_size": 11.1}}}, {"quantity": "the energy that passivation takes up, in eV, with atoms exchanged with their elements and the Fermi level at mid-gap in the material that each member names", "methods_and_checks": [{"for": ["0%: a vacancy of O, with amorphous HfO₂"], "about": "Plane-wave PAW DFT, with waves that fade out about a cutoff of 510 eV and end at 561, the one k-point (¼, ¼, ¼) and 0.01 eV of Gaussian smearing. The meta-GGA r²SCAN and the screened hybrid HSE06 each relaxed all the atoms, at a fixed lattice. The learned potential PET-MAD proposed the forms. Each defect is in its lowest held charge, and a group such as OH is whole unless a note says otherwise. A layer's band edges are calculated apart, in the same functional on a k-mesh, and lined up by the potential at its inner atoms. They are the bulk material's, and lack a thin layer's confinement, though a monolayer's are those of the lone sheet. A crystal's have r²SCAN's shift from spin–orbit coupling, which nothing else has, and a glass's lie in the tails of its bands. Against 10 measured activation energies of H₂'s reaction with dangling bonds and of the H's loss, with zero-point terms, HSE06 was 0.35 eV off on average (16% of their size). That missed our marks, but beat predicting no change between like cases. The others' mean misses were: HISS 0.36 eV (17%), r²SCAN 0.39 eV (18%). At the Si and Ge of a channel, its barriers counted from H₂ in the gas were on average 0.33 eV too low (21%), and its energies to free an H atom 0.48 eV too high (18%). Some of the measured barriers count from H₂ dissolved in the oxide, which could move that first error by 0.1 eV (6%) either way. Those are all in Si, SiGe, SiC or SiO₂, and no other material's, passivant's or step's energy was checked. r²SCAN's anharmonic X–H stretches were on average 2.6% from 12 measured ones, some of them on free surfaces. That failed our check, as it did no better between like cases than predicting no change. Against 10 measured levels of dangling bonds at Si and SiC under SiO₂, HSE06 was 0.58 eV off on average (28% of the gap). That failed our check, as it did no better between like cases than predicting no change. On Si its +1/0 levels were on average 0.31 eV too low (28%), and its 0/−1 levels 0.13 eV too high (12%). On SiC those of a C adatom over a second-layer C, which may not be the measured centre, were 2.01 eV too high (62%). Against 46 measured levels of main-group defects in bulk crystals, placed in the middle of such stacks' channels, HSE06 gave a value for 43, and was 0.13 eV off on average (7% of the gap). That missed our marks, but beat predicting no change between like cases. Against 24 measured levels of transition metals placed likewise, HSE06 was 0.18 eV off on average (13% of the gap). That passed our check. Against 9 measured levels in insulators, which are less surely assigned, HSE06 gave a value for 7, and was 0.54 eV off on average (8% of the insulator's calculated gap), mostly too low. That missed our marks, but beat predicting no change between like cases. Against 36 measured valence offsets at insulators, HSE06 was 0.73 eV off on average (36% of their size), mostly too low. That missed our marks, but beat predicting no change between like cases. HSE06's isotropic hyperfine couplings were a median of 22% from 9 measured ones. That missed our marks, but beat predicting no change between like cases. For amorphous HfO₂ on amorphous SiO₂, the HSE06 barrier for holes from amorphous HfO₂ into amorphous SiO₂, as a mean over its interfaces, is 0.37 eV (36%) under the median of 2 laboratories' measurements."}, {"for": ["50%: a vacancy of O, with amorphous Hf₀.₅Zr₀.₅O₂", "100%: a vacancy of O, with amorphous ZrO₂"], "about": "Plane-wave PAW DFT, with waves that fade out about a cutoff of 510 eV and end at 561, the one k-point (¼, ¼, ¼) and 0.01 eV of Gaussian smearing. The meta-GGA r²SCAN and the screened hybrid HSE06 each relaxed all the atoms, at a fixed lattice. The learned potential PET-MAD proposed the forms. Each defect is in its lowest held charge, and a group such as OH is whole unless a note says otherwise. A layer's band edges are calculated apart, in the same functional on a k-mesh, and lined up by the potential at its inner atoms. They are the bulk material's, and lack a thin layer's confinement, though a monolayer's are those of the lone sheet. A crystal's have r²SCAN's shift from spin–orbit coupling, which nothing else has, and a glass's lie in the tails of its bands. Against 10 measured activation energies of H₂'s reaction with dangling bonds and of the H's loss, with zero-point terms, HSE06 was 0.35 eV off on average (16% of their size). That missed our marks, but beat predicting no change between like cases. The others' mean misses were: HISS 0.36 eV (17%), r²SCAN 0.39 eV (18%). At the Si and Ge of a channel, its barriers counted from H₂ in the gas were on average 0.33 eV too low (21%), and its energies to free an H atom 0.48 eV too high (18%). Some of the measured barriers count from H₂ dissolved in the oxide, which could move that first error by 0.1 eV (6%) either way. Those are all in Si, SiGe, SiC or SiO₂, and no other material's, passivant's or step's energy was checked. r²SCAN's anharmonic X–H stretches were on average 2.6% from 12 measured ones, some of them on free surfaces. That failed our check, as it did no better between like cases than predicting no change. Against 10 measured levels of dangling bonds at Si and SiC under SiO₂, HSE06 was 0.58 eV off on average (28% of the gap). That failed our check, as it did no better between like cases than predicting no change. On Si its +1/0 levels were on average 0.31 eV too low (28%), and its 0/−1 levels 0.13 eV too high (12%). On SiC those of a C adatom over a second-layer C, which may not be the measured centre, were 2.01 eV too high (62%). Against 46 measured levels of main-group defects in bulk crystals, placed in the middle of such stacks' channels, HSE06 gave a value for 43, and was 0.13 eV off on average (7% of the gap). That missed our marks, but beat predicting no change between like cases. Against 24 measured levels of transition metals placed likewise, HSE06 was 0.18 eV off on average (13% of the gap). That passed our check. Against 9 measured levels in insulators, which are less surely assigned, HSE06 gave a value for 7, and was 0.54 eV off on average (8% of the insulator's calculated gap), mostly too low. That missed our marks, but beat predicting no change between like cases. Against 36 measured valence offsets at insulators, HSE06 was 0.73 eV off on average (36% of their size), mostly too low. That missed our marks, but beat predicting no change between like cases. HSE06's isotropic hyperfine couplings were a median of 22% from 9 measured ones. That missed our marks, but beat predicting no change between like cases."}], "members": [{"member": "0%: a vacancy of O, with amorphous HfO₂", "note": "At mid-gap HSE06 has the charge +2 when bare, and +1 with the passivant. ", "HSE06": -4.88, "HISS": -5.09, "r²SCAN": -5.35}, {"member": "50%: a vacancy of O, with amorphous Hf₀.₅Zr₀.₅O₂", "note": "At mid-gap HSE06 has the charge +2 when bare, and +1 with the passivant. With the passivant: In HSE06 these atoms have left their sites in the clean stack, by up to 1.5 Å: in charge −1, F226. The energies and levels of such a charge include that rearrangement.", "HSE06": -4.68, "HISS": -4.9, "r²SCAN": -5.13}, {"member": "100%: a vacancy of O, with amorphous ZrO₂", "note": "At mid-gap HSE06 has the charge +2 when bare, and +1 with the passivant. ", "HSE06": -4.53, "HISS": -4.76, "r²SCAN": -4.96}], "agreement": {"margin": 0.05, "all methods": {"on_each_member's_sign": {"agree": 3, "disagree": 0}, "on_each_pair's_order": {"agree": 3, "disagree": 0}}, "HISS against HSE06": {"on_each_member's_sign": {"agree": 3, "disagree": 0}, "on_each_pair's_order": {"agree": 3, "disagree": 0}, "mean_difference": -0.22, "mean_absolute_difference_as_percent_of_the_mean_size": 4.7, "mean_absolute_difference_in_changes_between_members_as_percent_of_their_mean_size": 5.7}, "r²SCAN against HSE06": {"on_each_member's_sign": {"agree": 3, "disagree": 0}, "on_each_pair's_order": {"agree": 3, "disagree": 0}, "mean_difference": -0.45, "mean_absolute_difference_as_percent_of_the_mean_size": 9.6, "mean_absolute_difference_in_changes_between_members_as_percent_of_their_mean_size": 11.4}}}, {"quantity": "the level +1/0 with the passivant, in eV over the valence edge of the material that each member names", "methods_and_checks": [{"for": ["0%: a vacancy of O, with amorphous HfO₂"], "about": "Plane-wave PAW DFT, with waves that fade out about a cutoff of 510 eV and end at 561, the one k-point (¼, ¼, ¼) and 0.01 eV of Gaussian smearing. The meta-GGA r²SCAN and the screened hybrid HSE06 each relaxed all the atoms, at a fixed lattice. The learned potential PET-MAD proposed the forms. Each defect is in its lowest held charge, and a group such as OH is whole unless a note says otherwise. A layer's band edges are calculated apart, in the same functional on a k-mesh, and lined up by the potential at its inner atoms. They are the bulk material's, and lack a thin layer's confinement, though a monolayer's are those of the lone sheet. A crystal's have r²SCAN's shift from spin–orbit coupling, which nothing else has, and a glass's lie in the tails of its bands. Against 10 measured activation energies of H₂'s reaction with dangling bonds and of the H's loss, with zero-point terms, HSE06 was 0.35 eV off on average (16% of their size). That missed our marks, but beat predicting no change between like cases. The others' mean misses were: HISS 0.36 eV (17%), r²SCAN 0.39 eV (18%). At the Si and Ge of a channel, its barriers counted from H₂ in the gas were on average 0.33 eV too low (21%), and its energies to free an H atom 0.48 eV too high (18%). Some of the measured barriers count from H₂ dissolved in the oxide, which could move that first error by 0.1 eV (6%) either way. Those are all in Si, SiGe, SiC or SiO₂, and no other material's, passivant's or step's energy was checked. r²SCAN's anharmonic X–H stretches were on average 2.6% from 12 measured ones, some of them on free surfaces. That failed our check, as it did no better between like cases than predicting no change. Against 10 measured levels of dangling bonds at Si and SiC under SiO₂, HSE06 was 0.58 eV off on average (28% of the gap). That failed our check, as it did no better between like cases than predicting no change. On Si its +1/0 levels were on average 0.31 eV too low (28%), and its 0/−1 levels 0.13 eV too high (12%). On SiC those of a C adatom over a second-layer C, which may not be the measured centre, were 2.01 eV too high (62%). Against 46 measured levels of main-group defects in bulk crystals, placed in the middle of such stacks' channels, HSE06 gave a value for 43, and was 0.13 eV off on average (7% of the gap). That missed our marks, but beat predicting no change between like cases. Against 24 measured levels of transition metals placed likewise, HSE06 was 0.18 eV off on average (13% of the gap). That passed our check. Against 9 measured levels in insulators, which are less surely assigned, HSE06 gave a value for 7, and was 0.54 eV off on average (8% of the insulator's calculated gap), mostly too low. That missed our marks, but beat predicting no change between like cases. Against 36 measured valence offsets at insulators, HSE06 was 0.73 eV off on average (36% of their size), mostly too low. That missed our marks, but beat predicting no change between like cases. HSE06's isotropic hyperfine couplings were a median of 22% from 9 measured ones. That missed our marks, but beat predicting no change between like cases. For amorphous HfO₂ on amorphous SiO₂, the HSE06 barrier for holes from amorphous HfO₂ into amorphous SiO₂, as a mean over its interfaces, is 0.37 eV (36%) under the median of 2 laboratories' measurements."}, {"for": ["50%: a vacancy of O, with amorphous Hf₀.₅Zr₀.₅O₂", "100%: a vacancy of O, with amorphous ZrO₂"], "about": "Plane-wave PAW DFT, with waves that fade out about a cutoff of 510 eV and end at 561, the one k-point (¼, ¼, ¼) and 0.01 eV of Gaussian smearing. The meta-GGA r²SCAN and the screened hybrid HSE06 each relaxed all the atoms, at a fixed lattice. The learned potential PET-MAD proposed the forms. Each defect is in its lowest held charge, and a group such as OH is whole unless a note says otherwise. A layer's band edges are calculated apart, in the same functional on a k-mesh, and lined up by the potential at its inner atoms. They are the bulk material's, and lack a thin layer's confinement, though a monolayer's are those of the lone sheet. A crystal's have r²SCAN's shift from spin–orbit coupling, which nothing else has, and a glass's lie in the tails of its bands. Against 10 measured activation energies of H₂'s reaction with dangling bonds and of the H's loss, with zero-point terms, HSE06 was 0.35 eV off on average (16% of their size). That missed our marks, but beat predicting no change between like cases. The others' mean misses were: HISS 0.36 eV (17%), r²SCAN 0.39 eV (18%). At the Si and Ge of a channel, its barriers counted from H₂ in the gas were on average 0.33 eV too low (21%), and its energies to free an H atom 0.48 eV too high (18%). Some of the measured barriers count from H₂ dissolved in the oxide, which could move that first error by 0.1 eV (6%) either way. Those are all in Si, SiGe, SiC or SiO₂, and no other material's, passivant's or step's energy was checked. r²SCAN's anharmonic X–H stretches were on average 2.6% from 12 measured ones, some of them on free surfaces. That failed our check, as it did no better between like cases than predicting no change. Against 10 measured levels of dangling bonds at Si and SiC under SiO₂, HSE06 was 0.58 eV off on average (28% of the gap). That failed our check, as it did no better between like cases than predicting no change. On Si its +1/0 levels were on average 0.31 eV too low (28%), and its 0/−1 levels 0.13 eV too high (12%). On SiC those of a C adatom over a second-layer C, which may not be the measured centre, were 2.01 eV too high (62%). Against 46 measured levels of main-group defects in bulk crystals, placed in the middle of such stacks' channels, HSE06 gave a value for 43, and was 0.13 eV off on average (7% of the gap). That missed our marks, but beat predicting no change between like cases. Against 24 measured levels of transition metals placed likewise, HSE06 was 0.18 eV off on average (13% of the gap). That passed our check. Against 9 measured levels in insulators, which are less surely assigned, HSE06 gave a value for 7, and was 0.54 eV off on average (8% of the insulator's calculated gap), mostly too low. That missed our marks, but beat predicting no change between like cases. Against 36 measured valence offsets at insulators, HSE06 was 0.73 eV off on average (36% of their size), mostly too low. That missed our marks, but beat predicting no change between like cases. HSE06's isotropic hyperfine couplings were a median of 22% from 9 measured ones. That missed our marks, but beat predicting no change between like cases."}], "members": [{"member": "0%: a vacancy of O, with amorphous HfO₂", "note": "In HSE06 these two charges are never the lowest together. ", "HSE06": 4.92, "HISS": 5.55, "TASK": 4.58, "r²SCAN": 4.03}, {"member": "50%: a vacancy of O, with amorphous Hf₀.₅Zr₀.₅O₂", "note": "In HSE06 these two charges are never the lowest together. With the passivant: In HSE06 these atoms have left their sites in the clean stack, by up to 1.5 Å: in charge −1, F226. The energies and levels of such a charge include that rearrangement.", "HSE06": 4.68, "HISS": 5.28, "TASK": 4.47, "r²SCAN": 3.87}, {"member": "100%: a vacancy of O, with amorphous ZrO₂", "HSE06": 4.63, "HISS": 5.23, "TASK": 4.41, "r²SCAN": 3.88}], "agreement": {"margin": 0.05, "HISS against HSE06": {"on_each_member's_sign": {"agree": 3, "disagree": 0}, "on_each_pair's_order": {"agree": 2, "disagree": 0, "too_close_to_tell": 1}, "mean_difference": 0.61, "mean_absolute_difference_as_percent_of_the_mean_size": 12.9, "mean_absolute_difference_in_changes_between_members_as_percent_of_their_mean_size": 10.3}, "TASK against HSE06": {"on_each_member's_sign": {"agree": 3, "disagree": 0}, "on_each_pair's_order": {"agree": 2, "disagree": 0, "too_close_to_tell": 1}, "mean_difference": -0.257, "mean_absolute_difference_as_percent_of_the_mean_size": 5.4, "mean_absolute_difference_in_changes_between_members_as_percent_of_their_mean_size": 44.8}, "r²SCAN against HSE06": {"on_each_member's_sign": {"agree": 3, "disagree": 0}, "on_each_pair's_order": {"agree": 2, "disagree": 0, "too_close_to_tell": 1}, "mean_difference": -0.817, "mean_absolute_difference_as_percent_of_the_mean_size": 17.2, "mean_absolute_difference_in_changes_between_members_as_percent_of_their_mean_size": 48.3}}}, {"quantity": "the level +1/−1 with the passivant, in eV over the valence edge of the material that each member names", "methods_and_checks": [{"for": ["0%: a vacancy of O, with amorphous HfO₂"], "about": "Plane-wave PAW DFT, with waves that fade out about a cutoff of 510 eV and end at 561, the one k-point (¼, ¼, ¼) and 0.01 eV of Gaussian smearing. The meta-GGA r²SCAN and the screened hybrid HSE06 each relaxed all the atoms, at a fixed lattice. The learned potential PET-MAD proposed the forms. Each defect is in its lowest held charge, and a group such as OH is whole unless a note says otherwise. A layer's band edges are calculated apart, in the same functional on a k-mesh, and lined up by the potential at its inner atoms. They are the bulk material's, and lack a thin layer's confinement, though a monolayer's are those of the lone sheet. A crystal's have r²SCAN's shift from spin–orbit coupling, which nothing else has, and a glass's lie in the tails of its bands. Against 10 measured activation energies of H₂'s reaction with dangling bonds and of the H's loss, with zero-point terms, HSE06 was 0.35 eV off on average (16% of their size). That missed our marks, but beat predicting no change between like cases. The others' mean misses were: HISS 0.36 eV (17%), r²SCAN 0.39 eV (18%). At the Si and Ge of a channel, its barriers counted from H₂ in the gas were on average 0.33 eV too low (21%), and its energies to free an H atom 0.48 eV too high (18%). Some of the measured barriers count from H₂ dissolved in the oxide, which could move that first error by 0.1 eV (6%) either way. Those are all in Si, SiGe, SiC or SiO₂, and no other material's, passivant's or step's energy was checked. r²SCAN's anharmonic X–H stretches were on average 2.6% from 12 measured ones, some of them on free surfaces. That failed our check, as it did no better between like cases than predicting no change. Against 10 measured levels of dangling bonds at Si and SiC under SiO₂, HSE06 was 0.58 eV off on average (28% of the gap). That failed our check, as it did no better between like cases than predicting no change. On Si its +1/0 levels were on average 0.31 eV too low (28%), and its 0/−1 levels 0.13 eV too high (12%). On SiC those of a C adatom over a second-layer C, which may not be the measured centre, were 2.01 eV too high (62%). Against 46 measured levels of main-group defects in bulk crystals, placed in the middle of such stacks' channels, HSE06 gave a value for 43, and was 0.13 eV off on average (7% of the gap). That missed our marks, but beat predicting no change between like cases. Against 24 measured levels of transition metals placed likewise, HSE06 was 0.18 eV off on average (13% of the gap). That passed our check. Against 9 measured levels in insulators, which are less surely assigned, HSE06 gave a value for 7, and was 0.54 eV off on average (8% of the insulator's calculated gap), mostly too low. That missed our marks, but beat predicting no change between like cases. Against 36 measured valence offsets at insulators, HSE06 was 0.73 eV off on average (36% of their size), mostly too low. That missed our marks, but beat predicting no change between like cases. HSE06's isotropic hyperfine couplings were a median of 22% from 9 measured ones. That missed our marks, but beat predicting no change between like cases. For amorphous HfO₂ on amorphous SiO₂, the HSE06 barrier for holes from amorphous HfO₂ into amorphous SiO₂, as a mean over its interfaces, is 0.37 eV (36%) under the median of 2 laboratories' measurements."}, {"for": ["50%: a vacancy of O, with amorphous Hf₀.₅Zr₀.₅O₂"], "about": "Plane-wave PAW DFT, with waves that fade out about a cutoff of 510 eV and end at 561, the one k-point (¼, ¼, ¼) and 0.01 eV of Gaussian smearing. The meta-GGA r²SCAN and the screened hybrid HSE06 each relaxed all the atoms, at a fixed lattice. The learned potential PET-MAD proposed the forms. Each defect is in its lowest held charge, and a group such as OH is whole unless a note says otherwise. A layer's band edges are calculated apart, in the same functional on a k-mesh, and lined up by the potential at its inner atoms. They are the bulk material's, and lack a thin layer's confinement, though a monolayer's are those of the lone sheet. A crystal's have r²SCAN's shift from spin–orbit coupling, which nothing else has, and a glass's lie in the tails of its bands. Against 10 measured activation energies of H₂'s reaction with dangling bonds and of the H's loss, with zero-point terms, HSE06 was 0.35 eV off on average (16% of their size). That missed our marks, but beat predicting no change between like cases. The others' mean misses were: HISS 0.36 eV (17%), r²SCAN 0.39 eV (18%). At the Si and Ge of a channel, its barriers counted from H₂ in the gas were on average 0.33 eV too low (21%), and its energies to free an H atom 0.48 eV too high (18%). Some of the measured barriers count from H₂ dissolved in the oxide, which could move that first error by 0.1 eV (6%) either way. Those are all in Si, SiGe, SiC or SiO₂, and no other material's, passivant's or step's energy was checked. r²SCAN's anharmonic X–H stretches were on average 2.6% from 12 measured ones, some of them on free surfaces. That failed our check, as it did no better between like cases than predicting no change. Against 10 measured levels of dangling bonds at Si and SiC under SiO₂, HSE06 was 0.58 eV off on average (28% of the gap). That failed our check, as it did no better between like cases than predicting no change. On Si its +1/0 levels were on average 0.31 eV too low (28%), and its 0/−1 levels 0.13 eV too high (12%). On SiC those of a C adatom over a second-layer C, which may not be the measured centre, were 2.01 eV too high (62%). Against 46 measured levels of main-group defects in bulk crystals, placed in the middle of such stacks' channels, HSE06 gave a value for 43, and was 0.13 eV off on average (7% of the gap). That missed our marks, but beat predicting no change between like cases. Against 24 measured levels of transition metals placed likewise, HSE06 was 0.18 eV off on average (13% of the gap). That passed our check. Against 9 measured levels in insulators, which are less surely assigned, HSE06 gave a value for 7, and was 0.54 eV off on average (8% of the insulator's calculated gap), mostly too low. That missed our marks, but beat predicting no change between like cases. Against 36 measured valence offsets at insulators, HSE06 was 0.73 eV off on average (36% of their size), mostly too low. That missed our marks, but beat predicting no change between like cases. HSE06's isotropic hyperfine couplings were a median of 22% from 9 measured ones. That missed our marks, but beat predicting no change between like cases."}], "members": [{"member": "0%: a vacancy of O, with amorphous HfO₂", "HSE06": 3.68, "HISS": 4.29, "TASK": 3.29, "r²SCAN": 2.88}, {"member": "50%: a vacancy of O, with amorphous Hf₀.₅Zr₀.₅O₂", "note": "With the passivant: In HSE06 these atoms have left their sites in the clean stack, by up to 1.5 Å: in charge −1, F226. The energies and levels of such a charge include that rearrangement.", "HSE06": 3.99, "HISS": 4.61, "TASK": 3.67, "r²SCAN": 3.2}], "agreement": {"margin": 0.05, "HISS against HSE06": {"on_each_member's_sign": {"agree": 2, "disagree": 0}, "on_each_pair's_order": {"agree": 1, "disagree": 0}, "mean_difference": 0.615, "mean_absolute_difference_as_percent_of_the_mean_size": 16.0, "mean_absolute_difference_in_changes_between_members_as_percent_of_their_mean_size": 3.2}, "TASK against HSE06": {"on_each_member's_sign": {"agree": 2, "disagree": 0}, "on_each_pair's_order": {"agree": 1, "disagree": 0}, "mean_difference": -0.355, "mean_absolute_difference_as_percent_of_the_mean_size": 9.3, "mean_absolute_difference_in_changes_between_members_as_percent_of_their_mean_size": 22.6}, "r²SCAN against HSE06": {"on_each_member's_sign": {"agree": 2, "disagree": 0}, "on_each_pair's_order": {"agree": 1, "disagree": 0}, "mean_difference": -0.795, "mean_absolute_difference_as_percent_of_the_mean_size": 20.7, "mean_absolute_difference_in_changes_between_members_as_percent_of_their_mean_size": 3.2}}}, {"quantity": "the level 0/−1 with the passivant, in eV over the valence edge of the material that each member names", "methods_and_checks": [{"for": ["0%: a vacancy of O, with amorphous HfO₂"], "about": "Plane-wave PAW DFT, with waves that fade out about a cutoff of 510 eV and end at 561, the one k-point (¼, ¼, ¼) and 0.01 eV of Gaussian smearing. The meta-GGA r²SCAN and the screened hybrid HSE06 each relaxed all the atoms, at a fixed lattice. The learned potential PET-MAD proposed the forms. Each defect is in its lowest held charge, and a group such as OH is whole unless a note says otherwise. A layer's band edges are calculated apart, in the same functional on a k-mesh, and lined up by the potential at its inner atoms. They are the bulk material's, and lack a thin layer's confinement, though a monolayer's are those of the lone sheet. A crystal's have r²SCAN's shift from spin–orbit coupling, which nothing else has, and a glass's lie in the tails of its bands. Against 10 measured activation energies of H₂'s reaction with dangling bonds and of the H's loss, with zero-point terms, HSE06 was 0.35 eV off on average (16% of their size). That missed our marks, but beat predicting no change between like cases. The others' mean misses were: HISS 0.36 eV (17%), r²SCAN 0.39 eV (18%). At the Si and Ge of a channel, its barriers counted from H₂ in the gas were on average 0.33 eV too low (21%), and its energies to free an H atom 0.48 eV too high (18%). Some of the measured barriers count from H₂ dissolved in the oxide, which could move that first error by 0.1 eV (6%) either way. Those are all in Si, SiGe, SiC or SiO₂, and no other material's, passivant's or step's energy was checked. r²SCAN's anharmonic X–H stretches were on average 2.6% from 12 measured ones, some of them on free surfaces. That failed our check, as it did no better between like cases than predicting no change. Against 10 measured levels of dangling bonds at Si and SiC under SiO₂, HSE06 was 0.58 eV off on average (28% of the gap). That failed our check, as it did no better between like cases than predicting no change. On Si its +1/0 levels were on average 0.31 eV too low (28%), and its 0/−1 levels 0.13 eV too high (12%). On SiC those of a C adatom over a second-layer C, which may not be the measured centre, were 2.01 eV too high (62%). Against 46 measured levels of main-group defects in bulk crystals, placed in the middle of such stacks' channels, HSE06 gave a value for 43, and was 0.13 eV off on average (7% of the gap). That missed our marks, but beat predicting no change between like cases. Against 24 measured levels of transition metals placed likewise, HSE06 was 0.18 eV off on average (13% of the gap). That passed our check. Against 9 measured levels in insulators, which are less surely assigned, HSE06 gave a value for 7, and was 0.54 eV off on average (8% of the insulator's calculated gap), mostly too low. That missed our marks, but beat predicting no change between like cases. Against 36 measured valence offsets at insulators, HSE06 was 0.73 eV off on average (36% of their size), mostly too low. That missed our marks, but beat predicting no change between like cases. HSE06's isotropic hyperfine couplings were a median of 22% from 9 measured ones. That missed our marks, but beat predicting no change between like cases. For amorphous HfO₂ on amorphous SiO₂, the HSE06 barrier for holes from amorphous HfO₂ into amorphous SiO₂, as a mean over its interfaces, is 0.37 eV (36%) under the median of 2 laboratories' measurements."}, {"for": ["50%: a vacancy of O, with amorphous Hf₀.₅Zr₀.₅O₂", "100%: a vacancy of O, with amorphous ZrO₂"], "about": "Plane-wave PAW DFT, with waves that fade out about a cutoff of 510 eV and end at 561, the one k-point (¼, ¼, ¼) and 0.01 eV of Gaussian smearing. The meta-GGA r²SCAN and the screened hybrid HSE06 each relaxed all the atoms, at a fixed lattice. The learned potential PET-MAD proposed the forms. Each defect is in its lowest held charge, and a group such as OH is whole unless a note says otherwise. A layer's band edges are calculated apart, in the same functional on a k-mesh, and lined up by the potential at its inner atoms. They are the bulk material's, and lack a thin layer's confinement, though a monolayer's are those of the lone sheet. A crystal's have r²SCAN's shift from spin–orbit coupling, which nothing else has, and a glass's lie in the tails of its bands. Against 10 measured activation energies of H₂'s reaction with dangling bonds and of the H's loss, with zero-point terms, HSE06 was 0.35 eV off on average (16% of their size). That missed our marks, but beat predicting no change between like cases. The others' mean misses were: HISS 0.36 eV (17%), r²SCAN 0.39 eV (18%). At the Si and Ge of a channel, its barriers counted from H₂ in the gas were on average 0.33 eV too low (21%), and its energies to free an H atom 0.48 eV too high (18%). Some of the measured barriers count from H₂ dissolved in the oxide, which could move that first error by 0.1 eV (6%) either way. Those are all in Si, SiGe, SiC or SiO₂, and no other material's, passivant's or step's energy was checked. r²SCAN's anharmonic X–H stretches were on average 2.6% from 12 measured ones, some of them on free surfaces. That failed our check, as it did no better between like cases than predicting no change. Against 10 measured levels of dangling bonds at Si and SiC under SiO₂, HSE06 was 0.58 eV off on average (28% of the gap). That failed our check, as it did no better between like cases than predicting no change. On Si its +1/0 levels were on average 0.31 eV too low (28%), and its 0/−1 levels 0.13 eV too high (12%). On SiC those of a C adatom over a second-layer C, which may not be the measured centre, were 2.01 eV too high (62%). Against 46 measured levels of main-group defects in bulk crystals, placed in the middle of such stacks' channels, HSE06 gave a value for 43, and was 0.13 eV off on average (7% of the gap). That missed our marks, but beat predicting no change between like cases. Against 24 measured levels of transition metals placed likewise, HSE06 was 0.18 eV off on average (13% of the gap). That passed our check. Against 9 measured levels in insulators, which are less surely assigned, HSE06 gave a value for 7, and was 0.54 eV off on average (8% of the insulator's calculated gap), mostly too low. That missed our marks, but beat predicting no change between like cases. Against 36 measured valence offsets at insulators, HSE06 was 0.73 eV off on average (36% of their size), mostly too low. That missed our marks, but beat predicting no change between like cases. HSE06's isotropic hyperfine couplings were a median of 22% from 9 measured ones. That missed our marks, but beat predicting no change between like cases."}], "members": [{"member": "0%: a vacancy of O, with amorphous HfO₂", "note": "In HSE06 these two charges are never the lowest together. ", "HSE06": 2.44, "HISS": 3.04, "TASK": 1.99, "r²SCAN": 1.73}, {"member": "50%: a vacancy of O, with amorphous Hf₀.₅Zr₀.₅O₂", "note": "In HSE06 these two charges are never the lowest together. With the passivant: In HSE06 these atoms have left their sites in the clean stack, by up to 1.5 Å: in charge −1, F226. The energies and levels of such a charge include that rearrangement.", "HSE06": 3.31, "HISS": 3.95, "TASK": 2.87, "r²SCAN": 2.54}, {"member": "100%: a vacancy of O, with amorphous ZrO₂", "HSE06": 4.79, "HISS": 5.62, "TASK": 4.41}], "agreement": {"margin": 0.05, "HISS against HSE06": {"on_each_member's_sign": {"agree": 3, "disagree": 0}, "on_each_pair's_order": {"agree": 3, "disagree": 0}, "mean_difference": 0.69, "mean_absolute_difference_as_percent_of_the_mean_size": 19.6, "mean_absolute_difference_in_changes_between_members_as_percent_of_their_mean_size": 9.8}, "TASK against HSE06": {"on_each_member's_sign": {"agree": 3, "disagree": 0}, "on_each_pair's_order": {"agree": 3, "disagree": 0}, "mean_difference": -0.423, "mean_absolute_difference_as_percent_of_the_mean_size": 12.0, "mean_absolute_difference_in_changes_between_members_as_percent_of_their_mean_size": 3.0}, "r²SCAN against HSE06": {"on_each_member's_sign": {"agree": 2, "disagree": 0}, "on_each_pair's_order": {"agree": 1, "disagree": 0}, "mean_difference": -0.74, "mean_absolute_difference_as_percent_of_the_mean_size": 25.7, "mean_absolute_difference_in_changes_between_members_as_percent_of_their_mean_size": 6.9}}}]}